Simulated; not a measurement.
{"formula": "Ca2ScVO6", "space_group": "P2_1/c", "property": "lattice thermal conductivity", "of": {"temperature_K": 600}, "method": {"name": "the phonons' Boltzmann equation with three-phonon, four-phonon and isotope scattering, and wave-like tunnelling between branches, on forces from r²SCAN", "program": "The DFT code, phono3py 4.13 and FourPhonon 1.3, with our own scripts for the force constants", "known_error": "In our tests near 300 K, some in PBEsol, crystals that were too anharmonic for this method or had imaginary modes came out at 0.3 to 4 times the measured value."}, "notes": ["The crystal is taken as perfectly ordered, and any mixing of its elements on one kind of site, as in a solid solution, would usually lower the conductivity, and greatly if their masses differ widely.", "Wavevectors q are in the reciprocal axes of the conventional cell.", "The remaining notes are on the crystal's structure and ground state.", "In our tests on thirteen oxides of pentavalent V, the gap in r²SCAN was from 13% narrower than the measured one to 30% wider, and more often wider."], "caution": "Some of these results are doubtful; see the notes after them.", "values": {"conductivity_W_per_m_K": null}, "structure": {"cell": {"a": 5.381, "b": 5.513, "c": 9.353, "beta": 124.89}, "sites": [["Ca", "4e", 0.2607, 0.0487, 0.7495], ["Sc", "2a", 0, 0, 0], ["V", "2d", 0.5, 0, 0.5], ["O", "4e", 0.1796, 0.024, 0.2638], ["O", "4e", 0.2626, 0.6943, 0.0427], ["O", "4e", 0.3545, 0.2199, 0.0462]], "relaxed_in": "r²SCAN", "starting_structure": "a calculated one from the Alexandria database"}, "ground_state": {"method": "r²SCAN", "program": "dft", "energy_above_hull_meV_per_atom": 59, "magnetic_order": "none"}, "notes_on_the_results": {"notes": ["The conductivity isn't settled, since at 600 K the calculated widths of its phonons are on average 11.2% of their frequencies, and we trust this perturbation theory only up to 8%. The fitted force constants give no imaginary phonon.", "The solution itself came to 2.33 W/(m K), as a mean over directions. That and the figures below may be far off, and count as no values. In our tests, crystals that were too anharmonic mostly came out at 0.4 to 0.9 times their measured conductivities, but CuI at 4 times. The force constants were fitted to the forces in 70 randomly displaced supercells, with Born charges found by perturbation theory with r²SCAN.", "By direction, the solution came to 2.38 W/(m K) along a, 2.26 along b and 2.37 along c.", "The heat capacity is 3.40 MJ/(m³ K). In displacements as large as classical thermal motion's, the cubic forces are 21% of the harmonic ones. The strongest bonds set that figure, which says little of a loosely held atom. Over all the modes, most of which carry little heat, the phonons' widths are on average 11.2% of their frequencies. Four-phonon collisions make 22% of the scattering of those that carry the heat.", "Half of the heat is carried by phonons below 106 cm⁻¹, and nine tenths below 346, in a spectrum that reaches 787. Half is carried by free paths of over 1.3 nm, in modes that hold 1.7% of the heat capacity. Half is carried by phonons that are faster than 3.2 km/s, and half by those that live longer than 0.48 ps. These medians follow whichever modes still carry the heat, so more scattering can raise them.", "By frequency, in steps of 50 cm⁻¹ from zero, the shares of the heat are 14, 34, 12, 12, 9, 6, 4, 3 and 3%, with 4% above 450. By branch, counted from the lowest at each wavevector, the first 6 carry 18, 18, 16, 2, 2 and 1%, and the other 54 together 44%.", "These are the 8 modes with the largest shares of the heat on this mesh of 315 wavevectors, each with its number of equivalent wavevectors, its frequency, speed and lifetime, and their joint share: branch 3 at q = (1/9, 0, 0), ×2, 69 cm⁻¹, 8.0 km/s, 2.7 ps, 3.7%; branch 3 at q = (1/9, 0, −1/5), ×2, 68 cm⁻¹, 8.4 km/s, 2.5 ps, 3.7%; branch 3 at q = (0, 0, 1/5), ×2, 76 cm⁻¹, 8.4 km/s, 1.8 ps, 2.8%; branch 3 at q = (0, 1/7, 0), ×2, 72 cm⁻¹, 7.7 km/s, 1.8 ps, 2.8%; branch 2 at q = (0, 1/7, 0), ×2, 46 cm⁻¹, 5.0 km/s, 3.6 ps, 2.3%; branch 2 at q = (0, 0, 1/5), ×2, 43 cm⁻¹, 4.6 km/s, 4.5 ps, 2.1%; branch 1 at q = (0, 0, 1/5), ×2, 36 cm⁻¹, 4.0 km/s, 4.7 ps, 1.6%; branch 2 at q = (1/9, 1/7, −1/5), ×4, 58 cm⁻¹, 4.5 km/s, 2.1 ps, 1.6%. The modes nearest Γ also stand for the longer waves that the mesh misses, so their shares, and those of the lowest frequencies, depend on the mesh. The four-phonon rates are sampled at random, so the lifetime and share of a mode that is scattered mostly that way can be far off.", "It would be 13% higher without four-phonon scattering, the same with one isotope of each element, and the same by relaxation times, which treat every collision as resisting the flow. Tunnelling between modes gives 60% of it, or 1.4 W/(m K), which is left out of the shares of the heat above. Our own correction for the longest sound waves, which phono3py's mesh samples poorly, gives 6% of the conductivity. In grains of 100 nm, whose walls scatter every phonon, it is 2.27 W/(m K), or 97% as much. That includes 1.4 W/(m K) of tunnelling, which was calculated again with the walls' scattering added to the modes' widths. Of the heat in those grains, tunnelling aside, half is carried below 122 cm⁻¹ and nine tenths below 353, and the lowest three branches carry 48%. With tunnelling, the conductivity within such a grain is 2.32 W/(m K) along a, 2.21 along b and 2.31 along c. Tunnelling isn't calculated again for the mean values without four-phonon scattering and with one isotope of each element, but is held at 1.4 W/(m K).", "By the fitted force constants, the lowest optical mode at Γ is 93 cm⁻¹, moving the atoms mostly along b, with 45% of its kinetic energy on Ca, 32% on V and 18% on O; and the lowest mode of the waves that double the cell, at q = (0, 0, 1/2), is 81 cm⁻¹, moving the atoms mostly along a, with 28% of its kinetic energy on V, 28% on Ca, 25% on Sc and 20% on O. A mode can be low because its atoms are heavy, so these shares needn't show which atom is held most loosely.", "At 600 K its phonons are strongly damped. Heat then also shifts their frequencies, which is left out, and can change the value by a third or more.", "A separate calculation of its harmonic spectrum, by frozen waves, found no imaginary mode at its own wavevectors."]}, "run_times": {"this_property": ["Drawing of randomly displaced supercells: 2 s on 4 vCPUs (AMD EPYC).", "r²SCAN single point, 68 runs: from 5 s (80 atoms, 4 k-points) to 46 s (80 atoms, 2×2×2 k-mesh) on 16 vCPUs, summing to 17 min.", "r²SCAN single point, 6 runs (60 atoms, 6 k-points): 21 to 25 s each on 4 vCPUs (Intel Xeon), summing to 2.3 min.", "r²SCAN DFPT permittivity and Born charges with their ground state (20 atoms, 72 k-points, further k-points of its own for the field's response): 21 s on 16 vCPUs (Intel Xeon).", "phono3py and FourPhonon, phonon Boltzmann transport with three-phonon scattering and randomly sampled four-phonon processes, after a fit of force constants to given forces (20 atoms, 315 three-phonon q-points): 4.6 min on 16 vCPUs (AMD EPYC).", "Together these used 6.0 vCPU-hours."]}}